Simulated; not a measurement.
{"formula": "CaMg14ZnO16", "space_group": "P4/mmm", "property": "relaxed structure and formation energy", "method": {"name": "r²SCAN", "program": "dft", "known_error": "On oxides and halides in our tests, it missed measured formation enthalpies by 0.07 eV per atom and volumes by 1% on average. Its competing phases and elements may have used any of our builds. Put on one zero, their energies agreed within 0.13 meV per atom in nine of ten, but about one magnetic run in fifty ended in another state."}, "notes": ["A learned potential took the relaxation's first steps, and DFT finished it. No distortion of lower symmetry was looked for, except any that an order of spins or orbitals brings, so the crystal may be unstable against one.", "The hull is built from a list of measured and predicted phases of these elements, in the same method. Most of those were relaxed by a learned potential and then loosely by DFT, which in a few left the potential's cell as it was.", "A label such as Mg1 counts that element's sites, in the structure's order.", "The formation energy is relative to fcc Ca, hcp Mg, hcp Zn and O₂ molecules.", "The relaxed crystal is itself among the listed phases, one from the Materials Project.", "The gap in r²SCAN is typically 20 to 30% too narrow, by our tests."], "caution": "Some of these results are doubtful; see the notes after them.", "structure": {"cell": {"a": 8.498, "c": 4.274}, "sites": [["Ca", "1a", 0, 0, 0], ["Mg", "2f", 0, 0.5, 0], ["Mg", "4j", 0.2535, 0.2535, 0], ["Mg", "4m", 0.256, 0, 0.5], ["Mg", "4o", 0.2509, 0.5, 0.5], ["Zn", "1c", 0.5, 0.5, 0], ["O", "1b", 0, 0, 0.5], ["O", "1d", 0.5, 0.5, 0.5], ["O", "2e", 0, 0.5, 0.5], ["O", "4k", 0.2505, 0.2505, 0.5], ["O", "4l", 0.2636, 0, 0], ["O", "4n", 0.2497, 0.5, 0]], "relaxed_in": "r²SCAN", "before_relaxation": {"source": "a calculated one from the Materials Project", "space_group": "P4/mmm", "cell": {"a": 8.598, "c": 4.325}, "sites": [["Ca", "1a", 0, 0, 0], ["Mg", "2f", 0, 0.5, 0], ["Mg", "4j", 0.2531, 0.2531, 0], ["Mg", "4m", 0.2557, 0, 0.5], ["Mg", "4o", 0.2505, 0.5, 0.5], ["Zn", "1c", 0.5, 0.5, 0], ["O", "1b", 0, 0, 0.5], ["O", "1d", 0.5, 0.5, 0.5], ["O", "2e", 0, 0.5, 0.5], ["O", "4k", 0.2501, 0.2501, 0.5], ["O", "4l", 0.2633, 0, 0], ["O", "4n", 0.2489, 0.5, 0]]}}, "values": {"formation_energy_eV_per_atom": -2.863, "energy_above_hull_meV_per_atom": 42, "cohesive_energy_eV_per_atom": 5.14, "band_gap_eV": 4.54, "density_g_per_cm3": 3.77, "volume_Å3_per_atom": 9.65, "magnetic_order": "none", "dimensions_of_bonding": 3, "is_polar": false, "nearest_neighbours_Å": {"Mg–O": 2.01, "Zn–O": 2.13, "Ca–O": 2.14}, "neighbours": {"Ca": "6 O (2 at 2.14 and 4 at 2.24 Å) [CaO₆ octahedron]", "Mg1": "6 O (2 at 2.01, 2 at 2.12 and 2 at 2.14 Å) [MgO₆ octahedron]", "Mg2, Mg3 and Mg4": "6 O at 2.07 to 2.18 Å [MgO₆ octahedron, angles 87 to 95°]", "Zn": "6 O (4 at 2.13 and 2 at 2.14 Å) [ZnO₆ octahedron]", "O1": "2 Ca at 2.14 Å and 4 Mg at 2.18 Å", "O2": "4 Mg at 2.12 Å and 2 Zn at 2.14 Å", "O3 and O4": "6 Mg at 2.07 to 2.14 Å", "O5": "5 Mg (1 at 2.01, 2 at 2.14 and 2 at 2.16 Å) and 1 Ca at 2.24 Å", "O6": "5 Mg (2 at 2.10, 1 at 2.12 and 2 at 2.14 Å) and 1 Zn at 2.13 Å"}, "shortest_distances_of_other_pairs_Å": {"Mg–Zn": 2.96, "Mg–Mg": 2.97, "Ca–Mg": 3.05}, "lowest_mixture_of_other_formulas": [{"formula": "MgO", "space_group": "Fm-3m", "share_of_atoms": 0.875, "formation_energy_eV_per_atom": -2.973, "structure_is_from": "the Materials Project"}, {"formula": "CaO", "space_group": "Fm-3m", "share_of_atoms": 0.062, "formation_energy_eV_per_atom": -3.219, "structure_is_from": "the Materials Project"}, {"formula": "ZnO", "space_group": "P6_3mc", "share_of_atoms": 0.062, "formation_energy_eV_per_atom": -1.636, "structure_is_from": "the Materials Project"}], "energy_above_that_mixture_meV_per_atom": 42}, "notes_on_the_results": {"notes": ["Through its 6 O, Ca shares edges with 12 Mg, and corners with 2 Ca (Ca–O–Ca 180°) and 4 Mg. Through its 6 O, each Mg shares edges with 0 to 2 Ca, 10 to 12 Mg and 0 to 2 Zn, and corners with 0 to 2 Ca, 2 to 6 Mg (Mg–O–Mg 175 to 180°) and 0 to 2 Zn. Through its 6 O, Zn shares edges with 12 Mg, and corners with 4 Mg and 2 Zn (Zn–O–Zn 180°).", "Another structure of this formula, one from the Materials Project in space group Pmmm, is level with the crystal, and has nearly the same volume.", "No moments survive from a start with parallel spins.", "Whether the band gap is direct is left open, since the calculated cell is nearly 16 copies of a smaller one, whose bands it folds together."]}, "run_times": {"relaxation_and_ground_state": ["The learned potential PET-MAD, first guess at the structure, which DFT may not use (32 atoms): 15 s on 4 vCPUs (Intel Xeon).", "r²SCAN single point, 2 runs (32 atoms): 20 s (32 k-points, spin-polarised) and 23 s (108 k-points) on 4 vCPUs (AMD EPYC).", "r²SCAN relaxation (32 atoms, 32 k-points, 5 steps): 7 s on 16 vCPUs (AMD EPYC).", "r²SCAN single point with band energies (32 atoms, 32 k-points, bands at 36 k-points): 12 s on 16 vCPUs (AMD EPYC).", "r²SCAN single point with band energies (32 atoms, 32 k-points, bands at 15 k-points): 21 s on 4 vCPUs (AMD EPYC).", "Together these used 10 vCPU-minutes."]}}